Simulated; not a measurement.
{"formula": "Zr3FeGa3Ge2", "space_group": "P-62m", "property": "Bader charges", "method": {"name": "r²SCAN, with Bader's analysis of the density", "program": "our DFT code", "known_error": "In our tests on over 100 crystals, our DFT code's and VASP's mean charges of an element differed by 0.01 e in the median, and by about 0.3 e at most, in perchlorates, where our DFT code's match a calculation with all the electrons."}, "notes": ["A Bader charge is not an oxidation state: in a salt it's usually smaller, and in an alloy it also counts how the atoms share the space.", "Our own script averages the atoms' charges, and gives any maximum of the density on a bond between two like atoms of a non-metal or metalloid to those atoms.", "Electrons between the atoms, as in an electride, count as an atom's unless the density has a maximum there.", "The remaining notes are on the crystal's structure and ground state.", "r²SCAN puts the magnetic metals Cr, Fe and Co too low in energy beside many of their compounds, so one that has been made can seem unstable, most of all where that element is among its competing phases.", "A non-collinear magnetic order, of which none was calculated, may be lower.", "r²SCAN can give a metal moments that are too large, or that the real one lacks, and can choose the wrong order."], "values": {"mean_charges_e": {"Zr": 1.4, "Fe": -0.73, "Ga": -0.19, "Ge": -1.46}, "mean_basin_volumes_Å3": {"Zr": 15.1, "Fe": 14.5, "Ga": 16.0, "Ge": 22.3}}, "structure": {"cell": {"a": 6.707, "c": 3.913}, "sites": [["Zr", "3f", 0.3893, 0, 0], ["Fe", "1a", 0, 0, 0], ["Ga", "3g", 0.7638, 0, 0.5], ["Ge", "2d", "1/3", "2/3", 0.5]], "relaxed_in": "r²SCAN", "starting_structure": "a calculated one from the Alexandria database"}, "ground_state": {"method": "r²SCAN", "program": "our DFT code", "energy_above_hull_meV_per_atom": 110, "magnetic_order": "antiferromagnetic"}, "run_times": {"this_property": ["Our DFT code, r²SCAN single point with Bader charges (18 atoms, 8×8×8 k-mesh, spin-polarised): 70 s on 16 vCPUs (AMD EPYC)."]}}